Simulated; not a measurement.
{"material": "amorphous SiO₂/largely crystalline HfO₂ with an oxide layer of 75% W and 25% Mo", "family": "dipole layers between amorphous silica and largely crystalline hafnia", "design": {"dopant": "W", "codopant": "Mo", "share": 25}, "added_cations_1e14_per_cm2": {"Mo": 1.81, "W": 5.44}, "method": "Learned potentials made this structure. NEP89 quenched the two films, and PET-MAD relaxed them, and then, with every mass set to 25 u, melted the middle of the stack at 5000 K, held it at 3200 K for 4.5 ps, cooled it to 1400 K in 9 ps and then to 100 K, and relaxed it. r²SCAN at 500 eV (PAW, Γ point, dipole correction) then relaxed it for up to 12 steps, towards 0.12 eV/Å. Atoms tagged 0 stayed where the potentials put them, and those tagged 2 moved as one body. The undoped stacks' and crystalline oxides' values were calculated beforehand in the DFT code, with the same PAW files. A threshold shift is the vacuum step of a blank, which is the same stack with a layer of HfO₂, less this stack's.", "check_against_measurements": "This method missed its check: for six elements, differences between mean shifts were 0.32 V off, where 0.25 was allowed and predicting no change gives 0.44. That supports a large change's direction, and not its size. The other quantities are unchecked. No measured shift was compared for Mo. No measured shift was compared for W.", "limits": "There is no silicon channel, gate metal or fixed charge, and the layer was put at the interface by hand. The potentials have no explicit long-range electrostatics. PET-MAD's energies favour large dipoles more than r²SCAN's do, so it probably exaggerates differences between layers. The slab's free faces can set its gap. The melt's height is fixed by an assumed volume for each oxide, which the added thickness mostly repeats.", "note": "This is one small glass. Its step scatters from glass to glass by 0.6 to 1.2 V, depending on the layer, so only the mean of many is a prediction. A state's shares are as the DFT code divides it among the atoms, and another division would give other shares.", "zero_of_the_shifts": "The blank only adds HfO₂ to HfO₂, which should shift nothing, yet its vacuum step lies 0.26 ± 0.05 V from that of the stack with no layer, for an unknown cause. So the zero of these shifts is unsure by about that much, and those from the blank were mostly more negative than the measured ones. This layer's mean shift is negative from the blank and positive from the stack with no layer, so the calculation doesn't show which way it moves a threshold.", "threshold_shift_of_all_cells_V": {"mean": -0.197, "standard_error": 0.074, "cells": 125, "mean_from_the_stack_with_no_layer": 0.069}, "r2SCAN": {"vacuum_step_hafnia_less_silica_eV": -1.32, "slab_gap_eV": 2.908, "highest_filled_state_shares": {"O": 0.93, "Si": 0.0, "Hf": 0.07, "Mo": 0.0, "W": 0.0}, "lowest_empty_state_shares": {"O": 0.39, "Si": 0.0, "Hf": 0.05, "Mo": 0.44, "W": 0.12}, "threshold_shift_V": -0.205, "largest_force_left_eV_per_angstrom": 0.097, "dopants": {"Mo": {"effective_coordination_number": 3.83, "oxygen_bond_angstrom": 1.784, "share_of_its_oxygens_on_Si": 0.0, "share_of_its_oxygens_on_Hf": 0.56}, "W": {"effective_coordination_number": 4.32, "oxygen_bond_angstrom": 1.816, "share_of_its_oxygens_on_Si": 0.15, "share_of_its_oxygens_on_Hf": 0.5}}, "Si_O_Si_bridges": 46, "oxygens_on_one_Si": 4, "O_O_bonds": 0}, "structure_from_the_learned_potentials": {"cell_angstrom": [10.5, 10.5, 31.0], "elements": "O Si Si O O O Si O O O O Si O Si Si O Si Si O O O Si Si O O O O O O O O O Si O O O Si Si O O O Si O O O O Si O Si O Si O O O O Si O O Si Si O O Si Si O O Si O Si O O O Hf O O Hf O O Hf O O O Hf Hf Hf O O Hf O O Hf O O Hf O O O Hf O O O O O O Hf Hf O O O O O O O O O O O Hf Hf O O O O O O Hf Hf O O Hf O O Hf Hf Hf O O O O Hf O Hf Hf Hf O O O Mo W O O O O O O W O O O W O O W O O O O Mo O W O W O O O O", "tags": "11011110011110101111101110110111100101000000001100000110011111001001000012212211222112212211122211111112211121121222122111212212221122222111122111111111111111111111111111111111", "positions_angstrom": [[1.161, 2.397, 9.92], [1.612, 7.927, 9.453], [0.545, 3.571, 8.959], [5.985, 7.221, 13.653], [0.036, 4.658, 10.094], [7.756, 2.242, 11.877], [3.772, 2.546, 13.075], [4.433, 6.752, 5.372], [5.133, 9.379, 5.868], [9.358, 0.233, 10.974], [4.857, 5.498, 9.595], [9.976, 6.104, 10.566], [8.549, 0.405, 13.514], [8.955, 9.348, 7.009], [4.757, 10.114, 12.262], [5.259, 4.156, 5.428], [10.086, 7.629, 13.166], [7.622, 9.554, 13.622], [10.233, 6.859, 18.099], [5.759, 1.695, 10.201], [7.181, 2.776, 14.82], [8.358, 6.497, 8.262], [2.004, 9.429, 12.041], [5.785, 5.181, 15.063], [2.489, 2.892, 12.158], [4.256, 7.725, 7.81], [8.549, 6.356, 9.862], [10.037, 6.362, 12.152], [6.817, 6.023, 8.186], [4.431, 1.114, 12.78], [8.65, 8.378, 13.151], [6.269, 9.77, 12.741], [5.762, 0.168, 9.605], [9.848, 2.943, 7.985], [9.446, 10.3, 8.223], [3.463, 9.247, 12.763], [4.066, 5.213, 5.806], [1.275, 2.019, 11.53], [5.896, 3.523, 7.839], [5.955, 1.586, 5.913], [10.474, 4.151, 5.696], [6.244, 3.152, 6.293], [1.408, 8.662, 8.046], [2.59, 8.597, 5.805], [10.284, 9.016, 6.083], [8.441, 7.936, 7.583], [7.141, 2.51, 10.396], [8.152, 1.818, 9.338], [6.064, 0.06, 6.527], [7.864, 3.404, 6.106], [1.165, 8.214, 6.513], [2.559, 4.74, 5.359], [1.379, 4.453, 7.862], [7.226, 9.942, 9.694], [1.678, 0.494, 11.857], [1.242, 4.994, 6.31], [0.971, 6.608, 6.342], [2.528, 6.6, 9.399], [9.032, 1.269, 12.227], [8.617, 0.275, 9.527], [4.759, 9.934, 10.63], [6.971, 4.07, 10.114], [9.262, 3.897, 6.77], [3.867, 6.323, 8.599], [2.189, 8.925, 10.531], [5.434, 0.229, 8.026], [4.122, 8.143, 6.212], [0.199, 7.386, 9.91], [6.134, 4.733, 8.9], [9.126, 5.378, 7.412], [7.634, 10.082, 6.37], [3.843, 5.244, 7.405], [8.575, 5.823, 17.77], [5.489, 7.778, 23.825], [5.488, 0.002, 23.631], [0.831, 2.304, 20.265], [8.988, 7.778, 23.823], [7.24, 5.292, 25.586], [3.494, 6.403, 17.668], [9.164, 1.764, 20.261], [8.991, 0.001, 23.632], [0.238, 2.851, 25.636], [8.988, 3.999, 25.213], [9.1, 5.398, 21.433], [8.994, 0.216, 21.478], [3.737, 5.292, 25.586], [8.986, 2.527, 23.823], [3.9, 7.665, 20.55], [3.738, 8.1, 25.638], [7.238, 2.85, 25.641], [5.148, 0.132, 21.457], [7.64, 4.957, 12.986], [7.167, 4.197, 17.186], [8.99, 9.248, 25.215], [0.239, 8.1, 25.638], [0.239, 0.043, 25.588], [7.915, 9.412, 20.335], [1.911, 5.179, 21.309], [3.932, 8.227, 18.592], [7.519, 4.07, 21.889], [5.59, 6.388, 20.016], [1.69, 9.239, 17.968], [4.89, 7.267, 16.387], [0.237, 5.293, 25.586], [1.989, 3.998, 25.213], [0.239, 8.386, 19.282], [5.494, 3.431, 20.469], [0.536, 0.505, 16.002], [7.238, 0.041, 25.588], [3.68, 9.154, 21.924], [2.404, 3.379, 20.81], [8.99, 5.252, 23.629], [7.043, 1.143, 21.794], [1.989, 0.001, 23.631], [5.489, 5.252, 23.63], [5.489, 2.527, 23.826], [4.029, 10.103, 16.702], [5.489, 3.999, 25.213], [7.238, 6.663, 24.112], [3.628, 1.17, 22.047], [6.905, 1.875, 18.517], [2.727, 5.991, 19.54], [1.989, 2.526, 23.823], [0.816, 8.641, 12.808], [3.738, 2.851, 25.639], [3.738, 1.412, 24.114], [5.671, 5.038, 21.528], [7.239, 8.1, 25.64], [1.988, 5.252, 23.63], [1.989, 9.248, 25.214], [10.412, 9.371, 21.133], [8.267, 4.667, 19.496], [0.238, 6.662, 24.112], [5.489, 9.248, 25.215], [0.237, 1.412, 24.113], [1.988, 7.778, 23.822], [3.738, 0.042, 25.589], [0.388, 1.222, 22.004], [0.33, 6.351, 22.04], [1.882, 10.062, 21.574], [4.497, 0.129, 19.494], [7.238, 1.412, 24.114], [3.738, 6.663, 24.112], [7.402, 2.866, 20.266], [2.859, 1.683, 17.614], [7.303, 7.408, 18.438], [4.975, 3.616, 12.772], [10.019, 0.884, 17.286], [6.336, 7.391, 15.318], [9.73, 4.804, 16.355], [2.062, 6.385, 16.342], [0.062, 4.158, 20.848], [8.451, 1.418, 16.497], [3.768, 6.114, 21.959], [1.665, 3.809, 16.393], [6.438, 4.114, 13.84], [5.188, 2.246, 16.461], [9.729, 9.944, 18.319], [10.39, 7.022, 14.662], [7.223, 7.713, 20.204], [7.807, 6.587, 15.972], [1.92, 8.267, 20.436], [6.899, 2.514, 16.826], [1.879, 0.576, 19.866], [1.026, 4.675, 14.067], [9.046, 7.157, 20.326], [3.372, 2.677, 14.663], [3.276, 10.112, 18.198], [7.225, 6.589, 21.892], [0.642, 5.518, 15.487], [7.065, 9.152, 15.129], [3.232, 3.011, 16.51], [4.014, 4.444, 17.326], [10.352, 2.207, 12.321], [0.25, 2.211, 18.226], [5.73, 8.672, 20.884]]}, "structure_after_r2SCAN": {"cell_angstrom": [10.5, 10.5, 31.0], "elements": "O Si Si O O O Si O O O O Si O Si Si O Si Si O O O Si Si O O O O O O O O O Si O O O Si Si O O O Si O O O O Si O Si O Si O O O O Si O O Si Si O O Si Si O O Si O Si O O O Hf O O Hf O O Hf O O O Hf Hf Hf O O Hf O O Hf O O Hf O O O Hf O O O O O O Hf Hf O O O O O O O O O O O Hf Hf O O O O O O Hf Hf O O Hf O O Hf Hf Hf O O O O Hf O Hf Hf Hf O O O Mo W O O O O O O W O O O W O O W O O O O Mo O W O W O O O O", "tags": "11011110011110101111101110110111100101000000001100000110011111001001000012212211222112212211122211111112211121121222122111212212221122222111122111111111111111111111111111111111", "positions_angstrom": [[1.192, 2.4, 9.892], [1.63, 7.924, 9.448], [0.545, 3.571, 8.959], [6.045, 7.34, 13.49], [0.04, 4.663, 10.089], [7.844, 2.296, 11.835], [3.9, 2.59, 12.967], [4.433, 6.752, 5.372], [5.133, 9.379, 5.868], [9.405, 0.281, 10.938], [4.86, 5.501, 9.596], [9.997, 6.117, 10.564], [8.646, 0.441, 13.474], [8.955, 9.348, 7.009], [4.838, 10.127, 12.243], [5.259, 4.156, 5.428], [10.191, 7.657, 13.134], [7.726, 9.59, 13.556], [10.358, 6.984, 17.942], [5.791, 1.689, 10.214], [7.406, 2.915, 14.615], [8.358, 6.497, 8.262], [2.104, 9.44, 12.003], [5.915, 5.256, 14.845], [2.595, 2.901, 12.072], [4.256, 7.725, 7.81], [8.568, 6.368, 9.862], [10.117, 6.37, 12.151], [6.817, 6.023, 8.186], [4.508, 1.126, 12.76], [8.755, 8.409, 13.101], [6.376, 9.836, 12.678], [5.787, 0.17, 9.597], [9.848, 2.943, 7.985], [9.446, 10.3, 8.223], [3.547, 9.261, 12.756], [4.066, 5.213, 5.806], [1.361, 2.023, 11.491], [5.896, 3.523, 7.839], [5.955, 1.586, 5.913], [10.474, 4.151, 5.696], [6.244, 3.152, 6.293], [1.408, 8.662, 8.046], [2.59, 8.597, 5.805], [10.284, 9.016, 6.083], [8.441, 7.936, 7.583], [7.167, 2.518, 10.371], [8.146, 1.819, 9.295], [6.064, 0.06, 6.527], [7.864, 3.404, 6.106], [1.165, 8.214, 6.513], [2.559, 4.74, 5.359], [1.379, 4.453, 7.862], [7.249, 9.944, 9.688], [1.771, 0.5, 11.789], [1.242, 4.994, 6.31], [0.971, 6.608, 6.342], [2.514, 6.579, 9.376], [9.114, 1.315, 12.194], [8.627, 0.288, 9.514], [4.792, 9.928, 10.617], [6.989, 4.076, 10.099], [9.262, 3.897, 6.77], [3.867, 6.323, 8.599], [2.277, 8.904, 10.504], [5.434, 0.229, 8.026], [4.122, 8.143, 6.212], [0.212, 7.413, 9.923], [6.134, 4.733, 8.9], [9.126, 5.378, 7.412], [7.634, 10.082, 6.37], [3.843, 5.244, 7.405], [8.728, 5.922, 17.578], [5.595, 7.922, 23.64], [5.593, 0.145, 23.446], [0.947, 2.447, 20.088], [9.094, 7.921, 23.638], [7.346, 5.435, 25.401], [3.735, 6.453, 17.594], [9.282, 1.899, 20.073], [9.097, 0.145, 23.447], [0.344, 2.994, 25.451], [9.094, 4.142, 25.028], [9.217, 5.541, 21.248], [9.098, 0.358, 21.282], [3.843, 5.436, 25.401], [9.092, 2.671, 23.638], [4.01, 7.808, 20.405], [3.843, 8.244, 25.453], [7.344, 2.994, 25.456], [5.269, 0.26, 21.285], [7.733, 5.069, 12.743], [7.34, 4.282, 16.987], [9.096, 9.391, 25.03], [0.345, 8.244, 25.453], [0.345, 0.186, 25.404], [8.004, 9.571, 20.107], [2.013, 5.309, 21.15], [4.073, 8.322, 18.443], [7.636, 4.207, 21.69], [5.69, 6.512, 19.801], [1.853, 9.382, 17.782], [5.073, 7.316, 16.27], [0.343, 5.436, 25.401], [2.095, 4.141, 25.028], [0.386, 8.533, 19.082], [5.616, 3.567, 20.266], [0.778, 0.668, 15.814], [7.344, 0.184, 25.404], [3.786, 9.303, 21.763], [2.51, 3.508, 20.681], [9.096, 5.395, 23.444], [7.159, 1.285, 21.609], [2.095, 0.144, 23.446], [5.595, 5.396, 23.445], [5.595, 2.671, 23.641], [4.222, 10.138, 16.508], [5.595, 4.142, 25.028], [7.344, 6.807, 23.928], [3.75, 1.305, 21.856], [7.089, 1.978, 18.314], [2.851, 6.101, 19.404], [2.095, 2.67, 23.638], [0.903, 8.672, 12.76], [3.844, 2.995, 25.454], [3.844, 1.555, 23.929], [5.778, 5.17, 21.333], [7.345, 8.243, 25.455], [2.093, 5.395, 23.445], [2.094, 9.391, 25.029], [10.517, 9.528, 20.91], [8.386, 4.802, 19.31], [0.343, 6.806, 23.927], [5.595, 9.392, 25.03], [0.343, 1.556, 23.928], [2.094, 7.922, 23.637], [3.844, 0.185, 25.404], [0.492, 1.368, 21.823], [0.432, 6.5, 21.86], [1.998, 10.219, 21.39], [4.645, 0.223, 19.314], [7.343, 1.556, 23.93], [3.844, 6.807, 23.927], [7.521, 3.011, 20.066], [3.08, 1.742, 17.458], [7.444, 7.532, 18.247], [5.115, 3.621, 12.588], [10.218, 1.014, 17.074], [6.468, 7.4, 15.15], [9.95, 4.857, 16.275], [2.276, 6.482, 16.3], [0.173, 4.316, 20.635], [8.646, 1.51, 16.274], [3.887, 6.254, 21.79], [1.879, 3.915, 16.34], [6.581, 4.186, 13.623], [5.386, 2.307, 16.242], [9.898, 10.069, 18.089], [10.544, 7.097, 14.638], [7.342, 7.865, 20.005], [7.975, 6.608, 15.765], [2.048, 8.421, 20.251], [7.095, 2.6, 16.62], [1.992, 0.726, 19.693], [1.291, 4.806, 14.01], [9.151, 7.319, 20.17], [3.537, 2.823, 14.545], [3.456, 10.211, 17.995], [7.324, 6.724, 21.693], [0.866, 5.618, 15.438], [7.187, 9.172, 15.056], [3.446, 3.108, 16.392], [4.274, 4.502, 17.225], [10.454, 2.22, 12.311], [0.401, 2.344, 18.039], [5.851, 8.78, 20.767]]}, "run_times": ["melt and quench of 2 cells with the learned potential PET-MAD, 64 runs (176 atoms): 2,081 to 5,469 s each on 4 vCPUs (AMD EPYC, Intel Xeon).", "r²SCAN relaxation, 127 runs (176 atoms): 154 to 815 s each on 16 vCPUs (AMD EPYC, Intel Xeon).", "HSE06 single point, 4 runs (176 atoms): 682 to 804 s each on 16 vCPUs (AMD EPYC, Intel Xeon)."]}